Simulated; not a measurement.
{"material": "amorphous P₂Si₂O₉ on GaN", "family": "amorphous insulators on GaN and silicon carbide", "design": {"channel": "GaN", "host": "P", "guest": "Si", "share": 0.5, "nitrogen": 0}, "what": "one periodic stack of amorphous P₂Si₂O₉ and GaN(0001), with two interfaces", "formula": "Ga120H18N120O90P18Si18", "method": "Quenched from the melt with the learned potential PET-MAD, and partly relaxed in r²SCAN with the channel's inner planes held. The barriers use this stack's line-up, HSE06 edges for the channel, and dielectric-dependent PBE0 edges for the vibrating glass. The channel is two mirrored halves, whose backs are capped with hydrogen and face each other across a gap.", "check_against_measurements": {"summary": "Barriers for holes were compared with 18 photoemission values from three groups, mostly of simple oxides on GaN. A change of insulator within one group's values was 0.63 eV off, against 1.03 eV for predicting no change, but among the metal oxides alone it was hardly better than predicting no change. Barriers for electrons failed the same check (1.6 eV off, no better than no change), and oxynitrides, the interface's own dipole and the other properties are unchecked.", "properties": {"barrier for holes": {"bar": "missed, with an error in a change of 0.63 eV, where 0.5 was allowed and predicting no change gives 1.03", "least_change_taken_as_resolved": "0.65 eV"}}, "failed": {"barrier for electrons": "an error in a change of 1.63 eV, against a bar of 0.50 and 1.60 for predicting no change"}}, "known_limit": "Against 12 measured cases on GaN and SiC, ten of this method's conduction edges were within about 0.8 eV, as often high as low. MgO's was about 3 eV too low, and that of an oxide of Al and Ti 1.5 eV too high. So a change in the barrier for electrons between insulators was no better than predicting none.", "caveats": ["By our own rule, a cell is partly crystallised if its cations' strongest Bragg peak is over half a perfect crystal's. Glassy ones have 0.15 to 0.4 of it, and some lie between.", "The hybrid's gaps of these glasses can miss those of real films by about 2 eV either way. Silica's is 9.9 eV against a measured 8.9 (Afanas'ev and Stesmans, 2000), and MgO's barriers on GaN are 2.3 eV for holes and 0.1 for electrons, against a measured 1.2 and 2.8 (Supardan and colleagues, 2019)."], "against_photoemission": "This very pair wasn't compared. In the check's SiO₂ on GaN, the barrier for holes is within 0.1 eV of the median of 2 series of measurements (whose values span 1.2 eV). This design may miss by another amount.", "quench_ps": 13.8, "partly_crystallised": false, "strongest_bragg_peak_of_the_cations": 0.198, "barriers_ev": {"electrons": 3.872, "holes": 2.173}, "r2scan_gap_at_one_k_point_ev": 0.996, "largest_force_left_ev_angstrom": 0.081, "structure_from_learned_potential": {"lattice_angstrom": [[9.567, 5.524, 0.0], [-9.567, 5.524, 0.0], [0.0, 0.0, 48.674]], "sites_fractional": [["Ga", 0.0013, 0.4953, 0.5752], ["Ga", 0.1694, 0.828, 0.5737], ["Ga", 0.9896, 0.9856, 0.5797], ["Ga", 0.1623, 0.327, 0.5754], ["Ga", 0.3337, 0.6631, 0.5746], ["Ga", 0.3304, 0.1644, 0.5757], ["Ga", 0.4958, 0.4958, 0.5757], ["Ga", 0.6687, 0.8277, 0.5782], ["Ga", 0.5018, 0.9994, 0.5758], ["Ga", 0.6635, 0.3332, 0.5758], ["Ga", 0.8357, 0.6589, 0.578], ["Ga", 0.8304, 0.1693, 0.5754], ["N", 0.168, 0.6627, 0.5619], ["N", 0.3337, 0.9998, 0.5634], ["N", 0.1588, 0.1565, 0.5648], ["N", 0.3305, 0.4952, 0.562], ["N", 0.4998, 0.8317, 0.563], ["N", 0.4964, 0.3308, 0.5628], ["N", 0.6702, 0.6612, 0.5645], ["N", 0.8294, 0.0, 0.5634], ["N", 0.6629, 0.1689, 0.5622], ["N", 0.8339, 0.4955, 0.5634], ["N", 0.998, 0.8255, 0.5643], ["N", 0.9982, 0.3292, 0.5618], ["Ga", 0.1671, 0.6658, 0.5223], ["Ga", 0.3343, 0.0006, 0.523], ["Ga", 0.1647, 0.1647, 0.5238], ["Ga", 0.3329, 0.4993, 0.5226], ["Ga", 0.5005, 0.8334, 0.5232], ["Ga", 0.4998, 0.3333, 0.5229], ["Ga", 0.6676, 0.6665, 0.5238], ["Ga", 0.8327, 0.0, 0.5236], ["Ga", 0.6665, 0.1673, 0.5227], ["Ga", 0.8334, 0.4997, 0.5232], ["Ga", 0.9988, 0.8325, 0.5236], ["Ga", 0.9995, 0.3325, 0.5225], ["N", 0.0, 0.5, 0.5099], ["N", 0.1667, 0.8333, 0.5099], ["N", 0.0, 0.0, 0.5099], ["N", 0.1667, 0.3333, 0.5099], ["N", 0.3333, 0.6667, 0.5099], ["N", 0.3333, 0.1667, 0.5099], ["N", 0.5, 0.5, 0.5099], ["N", 0.6667, 0.8333, 0.5099], ["N", 0.5, 0.0, 0.5099], ["N", 0.6667, 0.3333, 0.5099], ["N", 0.8333, 0.6667, 0.5099], ["N", 0.8333, 0.1667, 0.5099], ["Ga", 0.0, 0.5, 0.4697], ["Ga", 0.1667, 0.8333, 0.4697], ["Ga", 0.0, 0.0, 0.4697], ["Ga", 0.1667, 0.3333, 0.4697], ["Ga", 0.3333, 0.6667, 0.4697], ["Ga", 0.3333, 0.1667, 0.4697], ["Ga", 0.5, 0.5, 0.4697], ["Ga", 0.6667, 0.8333, 0.4697], ["Ga", 0.5, 0.0, 0.4697], ["Ga", 0.6667, 0.3333, 0.4697], ["Ga", 0.8333, 0.6667, 0.4697], ["Ga", 0.8333, 0.1667, 0.4697], ["N", 0.1667, 0.6667, 0.4566], ["N", 0.3333, 1.0, 0.4566], ["N", 0.1667, 0.1667, 0.4566], ["N", 0.3333, 0.5, 0.4566], ["N", 0.5, 0.8333, 0.4566], ["N", 0.5, 0.3333, 0.4566], ["N", 0.6667, 0.6667, 0.4566], ["N", 0.8333, 1.0, 0.4566], ["N", 0.6667, 0.1667, 0.4566], ["N", 0.8333, 0.5, 0.4566], ["N", 0.0, 0.8333, 0.4566], ["N", 1.0, 0.3333, 0.4566], ["Ga", 0.1667, 0.6667, 0.4164], ["Ga", 0.3333, 1.0, 0.4164], ["Ga", 0.1667, 0.1667, 0.4164], ["Ga", 0.3333, 0.5, 0.4164], ["Ga", 0.5, 0.8333, 0.4164], ["Ga", 0.5, 0.3333, 0.4164], ["Ga", 0.6667, 0.6667, 0.4164], ["Ga", 0.8333, 1.0, 0.4164], ["Ga", 0.6667, 0.1667, 0.4164], ["Ga", 0.8333, 0.5, 0.4164], ["Ga", 0.0, 0.8333, 0.4164], ["Ga", 1.0, 0.3333, 0.4164], ["N", 0.0, 0.5, 0.4032], ["N", 0.1667, 0.8333, 0.4032], ["N", 0.0, 0.0, 0.4032], ["N", 0.1667, 0.3333, 0.4032], ["N", 0.3333, 0.6667, 0.4032], ["N", 0.3333, 0.1667, 0.4032], ["N", 0.5, 0.5, 0.4032], ["N", 0.6667, 0.8333, 0.4032], ["N", 0.5, 0.0, 0.4032], ["N", 0.6667, 0.3333, 0.4032], ["N", 0.8333, 0.6667, 0.4032], ["N", 0.8333, 0.1667, 0.4032], ["Ga", 0.0, 0.5, 0.363], ["Ga", 0.1667, 0.8333, 0.363], ["Ga", 0.0, 0.0, 0.363], ["Ga", 0.1667, 0.3333, 0.363], ["Ga", 0.3333, 0.6667, 0.363], ["Ga", 0.3333, 0.1667, 0.363], ["Ga", 0.5, 0.5, 0.363], ["Ga", 0.6667, 0.8333, 0.363], ["Ga", 0.5, 0.0, 0.363], ["Ga", 0.6667, 0.3333, 0.363], ["Ga", 0.8333, 0.6667, 0.363], ["Ga", 0.8333, 0.1667, 0.363], ["N", 0.1667, 0.6667, 0.3499], ["N", 0.3333, 1.0, 0.3499], ["N", 0.1667, 0.1667, 0.3499], ["N", 0.3333, 0.5, 0.3499], ["N", 0.5, 0.8333, 0.3499], ["N", 0.5, 0.3333, 0.3499], ["N", 0.6667, 0.6667, 0.3499], ["N", 0.8333, 1.0, 0.3499], ["N", 0.6667, 0.1667, 0.3499], ["N", 0.8333, 0.5, 0.3499], ["N", 0.0, 0.8333, 0.3499], ["N", 1.0, 0.3333, 0.3499], ["H", 0.3333, 1.0, 0.3289], ["H", 0.1667, 0.1667, 0.3289], ["H", 0.3333, 0.5, 0.3289], ["H", 0.5, 0.8333, 0.3289], ["H", 0.6667, 0.6667, 0.3289], ["H", 0.6667, 0.1667, 0.3289], ["H", 0.8333, 0.5, 0.3289], ["H", 0.0, 0.8333, 0.3289], ["H", 1.0, 0.3333, 0.3289], ["Ga", 0.9979, 0.4995, 0.001], ["Ga", 0.1646, 0.8321, 0.0002], ["Ga", 0.0031, 0.0068, 0.9989], ["Ga", 0.1679, 0.3337, 0.001], ["Ga", 0.3292, 0.6621, 0.0035], ["Ga", 0.3394, 0.1642, 0.9993], ["Ga", 0.5075, 0.4983, 0.9975], ["Ga", 0.6604, 0.8273, 0.9989], ["Ga", 0.4966, 0.9949, 0.0024], ["Ga", 0.6688, 0.3339, 0.9996], ["Ga", 0.8347, 0.6671, 0.0001], ["Ga", 0.8366, 0.167, 0.9995], ["N", 0.1657, 0.6672, 0.0143], ["N", 0.3325, 0.9969, 0.0146], ["N", 0.1732, 0.1692, 0.0127], ["N", 0.3381, 0.4979, 0.0122], ["N", 0.4973, 0.8292, 0.0144], ["N", 0.5007, 0.3312, 0.0132], ["N", 0.6662, 0.6671, 0.0131], ["N", 0.8298, 0.9958, 0.0118], ["N", 0.6671, 0.1635, 0.0117], ["N", 0.8352, 0.5002, 0.0143], ["N", 0.0001, 0.838, 0.0122], ["N", 0.0008, 0.3324, 0.0139], ["Ga", 0.166, 0.6671, 0.0539], ["Ga", 0.3328, 0.9998, 0.0539], ["Ga", 0.1681, 0.1667, 0.053], ["Ga", 0.3349, 0.4989, 0.0532], ["Ga", 0.5005, 0.8331, 0.0541], ["Ga", 0.5, 0.3332, 0.0528], ["Ga", 0.6663, 0.6665, 0.0528], ["Ga", 0.8327, 0.9989, 0.0525], ["Ga", 0.6674, 0.1672, 0.0529], ["Ga", 0.8335, 0.5002, 0.0535], ["Ga", 0.9997, 0.834, 0.0527], ["Ga", 0.0, 0.3334, 0.0536], ["N", 0.0, 0.5, 0.0665], ["N", 0.1667, 0.8333, 0.0665], ["N", 0.0, 0.0, 0.0665], ["N", 0.1667, 0.3333, 0.0665], ["N", 0.3333, 0.6667, 0.0665], ["N", 0.3333, 0.1667, 0.0665], ["N", 0.5, 0.5, 0.0665], ["N", 0.6667, 0.8333, 0.0665], ["N", 0.5, 0.0, 0.0665], ["N", 0.6667, 0.3333, 0.0665], ["N", 0.8333, 0.6667, 0.0665], ["N", 0.8333, 0.1667, 0.0665], ["Ga", 0.0, 0.5, 0.1067], ["Ga", 0.1667, 0.8333, 0.1067], ["Ga", 0.0, 0.0, 0.1067], ["Ga", 0.1667, 0.3333, 0.1067], ["Ga", 0.3333, 0.6667, 0.1067], ["Ga", 0.3333, 0.1667, 0.1067], ["Ga", 0.5, 0.5, 0.1067], ["Ga", 0.6667, 0.8333, 0.1067], ["Ga", 0.5, 0.0, 0.1067], ["Ga", 0.6667, 0.3333, 0.1067], ["Ga", 0.8333, 0.6667, 0.1067], ["Ga", 0.8333, 0.1667, 0.1067], ["N", 0.1667, 0.6667, 0.1199], ["N", 0.3333, 1.0, 0.1199], ["N", 0.1667, 0.1667, 0.1199], ["N", 0.3333, 0.5, 0.1199], ["N", 0.5, 0.8333, 0.1199], ["N", 0.5, 0.3333, 0.1199], ["N", 0.6667, 0.6667, 0.1199], ["N", 0.8333, 1.0, 0.1199], ["N", 0.6667, 0.1667, 0.1199], ["N", 0.8333, 0.5, 0.1199], ["N", 0.0, 0.8333, 0.1199], ["N", 1.0, 0.3333, 0.1199], ["Ga", 0.1667, 0.6667, 0.1601], ["Ga", 0.3333, 1.0, 0.1601], ["Ga", 0.1667, 0.1667, 0.1601], ["Ga", 0.3333, 0.5, 0.1601], ["Ga", 0.5, 0.8333, 0.1601], ["Ga", 0.5, 0.3333, 0.1601], ["Ga", 0.6667, 0.6667, 0.1601], ["Ga", 0.8333, 1.0, 0.1601], ["Ga", 0.6667, 0.1667, 0.1601], ["Ga", 0.8333, 0.5, 0.1601], ["Ga", 0.0, 0.8333, 0.1601], ["Ga", 1.0, 0.3333, 0.1601], ["N", 0.0, 0.5, 0.1732], ["N", 0.1667, 0.8333, 0.1732], ["N", 0.0, 0.0, 0.1732], ["N", 0.1667, 0.3333, 0.1732], ["N", 0.3333, 0.6667, 0.1732], ["N", 0.3333, 0.1667, 0.1732], ["N", 0.5, 0.5, 0.1732], ["N", 0.6667, 0.8333, 0.1732], ["N", 0.5, 0.0, 0.1732], ["N", 0.6667, 0.3333, 0.1732], ["N", 0.8333, 0.6667, 0.1732], ["N", 0.8333, 0.1667, 0.1732], ["Ga", 0.0, 0.5, 0.2134], ["Ga", 0.1667, 0.8333, 0.2134], ["Ga", 0.0, 0.0, 0.2134], ["Ga", 0.1667, 0.3333, 0.2134], ["Ga", 0.3333, 0.6667, 0.2134], ["Ga", 0.3333, 0.1667, 0.2134], ["Ga", 0.5, 0.5, 0.2134], ["Ga", 0.6667, 0.8333, 0.2134], ["Ga", 0.5, 0.0, 0.2134], ["Ga", 0.6667, 0.3333, 0.2134], ["Ga", 0.8333, 0.6667, 0.2134], ["Ga", 0.8333, 0.1667, 0.2134], ["N", 0.1667, 0.6667, 0.2266], ["N", 0.3333, 1.0, 0.2266], ["N", 0.1667, 0.1667, 0.2266], ["N", 0.3333, 0.5, 0.2266], ["N", 0.5, 0.8333, 0.2266], ["N", 0.5, 0.3333, 0.2266], ["N", 0.6667, 0.6667, 0.2266], ["N", 0.8333, 1.0, 0.2266], ["N", 0.6667, 0.1667, 0.2266], ["N", 0.8333, 0.5, 0.2266], ["N", 0.0, 0.8333, 0.2266], ["N", 1.0, 0.3333, 0.2266], ["H", 0.3333, 1.0, 0.2475], ["H", 0.1667, 0.1667, 0.2475], ["H", 0.3333, 0.5, 0.2475], ["H", 0.5, 0.8333, 0.2475], ["H", 0.6667, 0.6667, 0.2475], ["H", 0.6667, 0.1667, 0.2475], ["H", 0.8333, 0.5, 0.2475], ["H", 0.0, 0.8333, 0.2475], ["H", 1.0, 0.3333, 0.2475], ["Si", 0.3097, 0.6002, 0.7311], ["O", 0.5818, 0.4801, 0.7421], ["Si", 0.1059, 0.5836, 0.893], ["O", 0.394, 0.0944, 0.828], ["O", 0.6814, 0.5601, 0.6534], ["O", 0.9769, 0.0765, 0.6483], ["Si", 0.1379, 0.4146, 0.6878], ["Si", 0.0197, 0.4564, 0.8366], ["O", 0.4627, 0.6386, 0.7415], ["O", 0.3656, 0.13, 0.9633], ["O", 0.8768, 0.1851, 0.9621], ["O", 0.1002, 0.2531, 0.6893], ["O", 0.8273, 0.0024, 0.7532], ["O", 0.6361, 0.1332, 0.8416], ["O", 0.8569, 0.355, 0.8465], ["P", 0.1155, 0.9121, 0.775], ["O", 0.3156, 0.7536, 0.7273], ["O", 0.2302, 0.0521, 0.7791], ["Si", 0.1451, 0.4666, 0.6245], ["O", 0.672, 0.1207, 0.7466], ["O", 0.8569, 0.1294, 0.8411], ["Si", 0.6001, 0.6291, 0.7329], ["O", 0.5198, 0.2409, 0.7532], ["O", 0.8508, 0.888, 0.6082], ["O", 0.1673, 0.794, 0.8419], ["O", 0.5011, 0.4738, 0.8815], ["O", 0.0758, 0.9962, 0.6893], ["P", 0.1708, 0.9029, 0.6295], ["O", 0.8008, 0.8258, 0.6624], ["Si", 0.3233, 0.9795, 0.9515], ["O", 0.0175, 0.2003, 0.9186], ["P", 0.0094, 0.4268, 0.7387], ["O", 0.9797, 0.8985, 0.7603], ["O", 0.1462, 0.332, 0.6128], ["O", 0.8589, 0.6166, 0.6175], ["Si", 0.5607, 0.1546, 0.7323], ["O", 0.1122, 0.5162, 0.864], ["O", 0.3246, 0.3008, 0.7436], ["Si", 0.6408, 0.2642, 0.671], ["O", 0.7744, 0.1803, 0.8869], ["O", 0.6906, 0.3638, 0.9632], ["O", 0.7439, 0.5474, 0.7901], ["P", 0.7819, 0.1998, 0.8575], ["O", 0.0496, 0.3443, 0.8196], ["O", 0.447, 0.9371, 0.8746], ["O", 0.0714, 0.813, 0.6529], ["O", 0.0569, 0.7916, 0.7955], ["O", 0.805, 0.1946, 0.6118], ["O", 0.1218, 0.9857, 0.6134], ["O", 0.5259, 0.0208, 0.6129], ["O", 0.0341, 0.5022, 0.6119], ["P", 0.7467, 0.4948, 0.6339], ["O", 0.7189, 0.5034, 0.9186], ["O", 0.5603, 0.7496, 0.61], ["O", 0.3462, 0.976, 0.9186], ["O", 0.7735, 0.8405, 0.7952], ["Si", 0.7484, 0.6816, 0.6776], ["O", 0.0353, 0.5726, 0.815], ["P", 0.155, 0.7388, 0.8141], ["O", 0.6529, 0.1394, 0.6588], ["Si", 0.1596, 0.5075, 0.9498], ["Si", 0.6896, 0.5017, 0.9519], ["O", 0.5797, 0.4862, 0.8321], ["O", 0.0212, 0.43, 0.7062], ["O", 0.2134, 0.7497, 0.8957], ["O", 0.0352, 0.0836, 0.9633], ["O", 0.9536, 0.2675, 0.7448], ["Si", 0.0505, 0.8401, 0.6853], ["O", 0.2058, 0.8134, 0.6119], ["O", 0.1801, 0.8531, 0.9629], ["O", 0.1858, 0.8395, 0.6998], ["O", 0.3184, 0.6456, 0.9618], ["O", 0.7049, 0.9644, 0.6398], ["O", 0.1555, 0.5157, 0.9172], ["O", 0.4766, 0.3796, 0.7875], ["O", 0.8973, 0.7102, 0.6923], ["O", 0.4456, 0.9339, 0.9639], ["O", 0.4074, 0.007, 0.7255], ["O", 0.5423, 0.4924, 0.961], ["O", 0.268, 0.7577, 0.7953], ["P", 0.3658, 0.8728, 0.899], ["O", 0.4642, 0.4946, 0.6133], ["P", 0.4606, 0.3442, 0.7557], ["O", 0.8309, 0.1779, 0.7924], ["O", 0.2523, 0.204, 0.6571], ["P", 0.5906, 0.4496, 0.8636], ["P", 0.2706, 0.8637, 0.7268], ["O", 0.9463, 0.5514, 0.8979], ["Si", 0.6716, 0.0819, 0.6291], ["O", 0.7534, 0.5334, 0.8691], ["P", 0.5351, 0.1918, 0.836], ["P", 0.8263, 0.8721, 0.7674], ["Si", 0.8172, 0.1408, 0.7599], ["P", 0.947, 0.1851, 0.8137], ["O", 0.3797, 0.211, 0.6135], ["O", 0.1679, 0.5038, 0.7491], ["O", 0.2848, 0.5214, 0.7021], ["O", 0.557, 0.2909, 0.8617], ["Si", 0.0949, 0.1296, 0.6713], ["O", 0.7735, 0.41, 0.6578], ["O", 0.039, 0.5204, 0.9645], ["O", 0.3068, 0.6047, 0.6146], ["O", 0.6237, 0.2441, 0.7041], ["O", 0.741, 0.7571, 0.7453], ["O", 0.1334, 0.4639, 0.6574], ["O", 0.8191, 0.6465, 0.9636], ["P", 0.0028, 0.1862, 0.9481], ["Si", 0.8331, 0.9379, 0.6385], ["O", 0.4377, 0.8075, 0.9183], ["O", 0.5986, 0.8103, 0.9625], ["P", 0.6221, 0.4423, 0.8045], ["O", 0.4578, 0.6256, 0.6561], ["O", 0.6301, 0.6382, 0.7003], ["Si", 0.4603, 0.7993, 0.9506], ["O", 0.9235, 0.482, 0.7491], ["O", 0.8912, 0.7511, 0.8999], ["O", 0.3063, 0.014, 0.6471], ["O", 0.1486, 0.3555, 0.9611], ["O", 0.167, 0.8434, 0.7491], ["P", 0.8348, 0.6016, 0.8981], ["O", 0.6274, 0.3065, 0.8126], ["P", 0.4586, 0.6203, 0.6262], ["O", 0.652, 0.381, 0.6139], ["O", 0.0145, 0.1098, 0.8038], ["O", 0.492, 0.2535, 0.6608], ["P", 0.36, 0.1761, 0.6431]]}, "structure_after_r2scan": {"lattice_angstrom": [[9.567, 5.524, 0.0], [-9.567, 5.524, 0.0], [0.0, 0.0, 48.674]], "sites_fractional": [["Ga", 0.0031, 0.4972, 0.5756], ["Ga", 0.1716, 0.8307, 0.5744], ["Ga", 0.9921, 0.9895, 0.5797], ["Ga", 0.1641, 0.3297, 0.5756], ["Ga", 0.3345, 0.6648, 0.5745], ["Ga", 0.3319, 0.1664, 0.5761], ["Ga", 0.498, 0.4984, 0.5758], ["Ga", 0.669, 0.8301, 0.5776], ["Ga", 0.5041, 0.0014, 0.5761], ["Ga", 0.6655, 0.3366, 0.5762], ["Ga", 0.8382, 0.6619, 0.5782], ["Ga", 0.8315, 0.1706, 0.5755], ["N", 0.1691, 0.6651, 0.5621], ["N", 0.3359, 0.0021, 0.5636], ["N", 0.1609, 0.1593, 0.5649], ["N", 0.3324, 0.4975, 0.562], ["N", 0.5003, 0.833, 0.5629], ["N", 0.4984, 0.3334, 0.5629], ["N", 0.6725, 0.6639, 0.5645], ["N", 0.83, 0.0013, 0.5632], ["N", 0.6644, 0.1718, 0.5624], ["N", 0.8361, 0.4982, 0.5636], ["N", 0.0006, 0.8286, 0.5645], ["N", 0.9996, 0.3312, 0.562], ["Ga", 0.1671, 0.6661, 0.5224], ["Ga", 0.3346, 0.001, 0.5232], ["Ga", 0.165, 0.1651, 0.5238], ["Ga", 0.3331, 0.4995, 0.5226], ["Ga", 0.5004, 0.8337, 0.5231], ["Ga", 0.5001, 0.3336, 0.523], ["Ga", 0.668, 0.6668, 0.5238], ["Ga", 0.8327, 0.0004, 0.5235], ["Ga", 0.6666, 0.1676, 0.5229], ["Ga", 0.8337, 0.4999, 0.5233], ["Ga", 0.9992, 0.8328, 0.5237], ["Ga", 0.9997, 0.3328, 0.5227], ["N", 0.0, 0.5, 0.5099], ["N", 0.1667, 0.8333, 0.5099], ["N", 0.0, 0.0, 0.5099], ["N", 0.1667, 0.3333, 0.5099], ["N", 0.3333, 0.6667, 0.5099], ["N", 0.3333, 0.1667, 0.5099], ["N", 0.5, 0.5, 0.5099], ["N", 0.6667, 0.8333, 0.5099], ["N", 0.5, 0.0, 0.5099], ["N", 0.6667, 0.3333, 0.5099], ["N", 0.8333, 0.6667, 0.5099], ["N", 0.8333, 0.1667, 0.5099], ["Ga", 0.0, 0.5, 0.4697], ["Ga", 0.1667, 0.8333, 0.4697], ["Ga", 0.0, 0.0, 0.4697], ["Ga", 0.1667, 0.3333, 0.4697], ["Ga", 0.3333, 0.6667, 0.4697], ["Ga", 0.3333, 0.1667, 0.4697], ["Ga", 0.5, 0.5, 0.4697], ["Ga", 0.6667, 0.8333, 0.4697], ["Ga", 0.5, 0.0, 0.4697], ["Ga", 0.6667, 0.3333, 0.4697], ["Ga", 0.8333, 0.6667, 0.4697], ["Ga", 0.8333, 0.1667, 0.4697], ["N", 0.1667, 0.6667, 0.4566], ["N", 0.3333, 1.0, 0.4566], ["N", 0.1667, 0.1667, 0.4566], ["N", 0.3333, 0.5, 0.4566], ["N", 0.5, 0.8333, 0.4566], ["N", 0.5, 0.3333, 0.4566], ["N", 0.6667, 0.6667, 0.4566], ["N", 0.8333, 1.0, 0.4566], ["N", 0.6667, 0.1667, 0.4566], ["N", 0.8333, 0.5, 0.4566], ["N", 0.0, 0.8333, 0.4566], ["N", 1.0, 0.3333, 0.4566], ["Ga", 0.1667, 0.6667, 0.4164], ["Ga", 0.3333, 1.0, 0.4164], ["Ga", 0.1667, 0.1667, 0.4164], ["Ga", 0.3333, 0.5, 0.4164], ["Ga", 0.5, 0.8333, 0.4164], ["Ga", 0.5, 0.3333, 0.4164], ["Ga", 0.6667, 0.6667, 0.4164], ["Ga", 0.8333, 1.0, 0.4164], ["Ga", 0.6667, 0.1667, 0.4164], ["Ga", 0.8333, 0.5, 0.4164], ["Ga", 0.0, 0.8333, 0.4164], ["Ga", 1.0, 0.3333, 0.4164], ["N", 0.0, 0.5, 0.4032], ["N", 0.1667, 0.8333, 0.4032], ["N", 0.0, 0.0, 0.4032], ["N", 0.1667, 0.3333, 0.4032], ["N", 0.3333, 0.6667, 0.4032], ["N", 0.3333, 0.1667, 0.4032], ["N", 0.5, 0.5, 0.4032], ["N", 0.6667, 0.8333, 0.4032], ["N", 0.5, 0.0, 0.4032], ["N", 0.6667, 0.3333, 0.4032], ["N", 0.8333, 0.6667, 0.4032], ["N", 0.8333, 0.1667, 0.4032], ["Ga", 0.0, 0.5, 0.363], ["Ga", 0.1667, 0.8333, 0.363], ["Ga", 0.0, 0.0, 0.363], ["Ga", 0.1667, 0.3333, 0.363], ["Ga", 0.3333, 0.6667, 0.363], ["Ga", 0.3333, 0.1667, 0.363], ["Ga", 0.5, 0.5, 0.363], ["Ga", 0.6667, 0.8333, 0.363], ["Ga", 0.5, 0.0, 0.363], ["Ga", 0.6667, 0.3333, 0.363], ["Ga", 0.8333, 0.6667, 0.363], ["Ga", 0.8333, 0.1667, 0.363], ["N", 0.1667, 0.6667, 0.3499], ["N", 0.3333, 1.0, 0.3499], ["N", 0.1667, 0.1667, 0.3499], ["N", 0.3333, 0.5, 0.3499], ["N", 0.5, 0.8333, 0.3499], ["N", 0.5, 0.3333, 0.3499], ["N", 0.6667, 0.6667, 0.3499], ["N", 0.8333, 1.0, 0.3499], ["N", 0.6667, 0.1667, 0.3499], ["N", 0.8333, 0.5, 0.3499], ["N", 0.0, 0.8333, 0.3499], ["N", 1.0, 0.3333, 0.3499], ["H", 0.3333, 1.0, 0.3289], ["H", 0.1667, 0.1667, 0.3289], ["H", 0.3333, 0.5, 0.3289], ["H", 0.5, 0.8333, 0.3289], ["H", 0.6667, 0.6667, 0.3289], ["H", 0.6667, 0.1667, 0.3289], ["H", 0.8333, 0.5, 0.3289], ["H", 0.0, 0.8333, 0.3289], ["H", 1.0, 0.3333, 0.3289], ["Ga", 0.9977, 0.5005, 0.0011], ["Ga", 0.1641, 0.8332, 0.0002], ["Ga", 0.0025, 0.0075, 0.9988], ["Ga", 0.1672, 0.3346, 0.0008], ["Ga", 0.3289, 0.6631, 0.0033], ["Ga", 0.3388, 0.1653, 0.9995], ["Ga", 0.5067, 0.4993, 0.9977], ["Ga", 0.6596, 0.8282, 0.9989], ["Ga", 0.4956, 0.9954, 0.0024], ["Ga", 0.6682, 0.3352, 0.9993], ["Ga", 0.8339, 0.6679, 0.0001], ["Ga", 0.8361, 0.1678, 0.9994], ["N", 0.1657, 0.6683, 0.0142], ["N", 0.3321, 0.9977, 0.0147], ["N", 0.1725, 0.1703, 0.0127], ["N", 0.3371, 0.4989, 0.0122], ["N", 0.4965, 0.83, 0.0144], ["N", 0.5004, 0.3322, 0.0133], ["N", 0.6656, 0.6682, 0.0132], ["N", 0.8295, 0.9967, 0.0118], ["N", 0.6667, 0.1645, 0.0115], ["N", 0.8349, 0.5011, 0.0143], ["N", 0.9997, 0.839, 0.0122], ["N", 0.0006, 0.3331, 0.0139], ["Ga", 0.166, 0.6673, 0.0539], ["Ga", 0.3328, 0.9999, 0.0539], ["Ga", 0.168, 0.167, 0.053], ["Ga", 0.3348, 0.499, 0.0531], ["Ga", 0.5003, 0.8332, 0.0541], ["Ga", 0.5, 0.3333, 0.0529], ["Ga", 0.6663, 0.6667, 0.0528], ["Ga", 0.8326, 0.999, 0.0525], ["Ga", 0.6672, 0.1674, 0.0528], ["Ga", 0.8334, 0.5003, 0.0535], ["Ga", 0.9996, 0.8341, 0.0527], ["Ga", 1.0, 0.3335, 0.0536], ["N", 0.0, 0.5, 0.0665], ["N", 0.1667, 0.8333, 0.0665], ["N", 0.0, 0.0, 0.0665], ["N", 0.1667, 0.3333, 0.0665], ["N", 0.3333, 0.6667, 0.0665], ["N", 0.3333, 0.1667, 0.0665], ["N", 0.5, 0.5, 0.0665], ["N", 0.6667, 0.8333, 0.0665], ["N", 0.5, 0.0, 0.0665], ["N", 0.6667, 0.3333, 0.0665], ["N", 0.8333, 0.6667, 0.0665], ["N", 0.8333, 0.1667, 0.0665], ["Ga", 0.0, 0.5, 0.1067], ["Ga", 0.1667, 0.8333, 0.1067], ["Ga", 0.0, 0.0, 0.1067], ["Ga", 0.1667, 0.3333, 0.1067], ["Ga", 0.3333, 0.6667, 0.1067], ["Ga", 0.3333, 0.1667, 0.1067], ["Ga", 0.5, 0.5, 0.1067], ["Ga", 0.6667, 0.8333, 0.1067], ["Ga", 0.5, 0.0, 0.1067], ["Ga", 0.6667, 0.3333, 0.1067], ["Ga", 0.8333, 0.6667, 0.1067], ["Ga", 0.8333, 0.1667, 0.1067], ["N", 0.1667, 0.6667, 0.1199], ["N", 0.3333, 1.0, 0.1199], ["N", 0.1667, 0.1667, 0.1199], ["N", 0.3333, 0.5, 0.1199], ["N", 0.5, 0.8333, 0.1199], ["N", 0.5, 0.3333, 0.1199], ["N", 0.6667, 0.6667, 0.1199], ["N", 0.8333, 1.0, 0.1199], ["N", 0.6667, 0.1667, 0.1199], ["N", 0.8333, 0.5, 0.1199], ["N", 0.0, 0.8333, 0.1199], ["N", 1.0, 0.3333, 0.1199], ["Ga", 0.1667, 0.6667, 0.1601], ["Ga", 0.3333, 1.0, 0.1601], ["Ga", 0.1667, 0.1667, 0.1601], ["Ga", 0.3333, 0.5, 0.1601], ["Ga", 0.5, 0.8333, 0.1601], ["Ga", 0.5, 0.3333, 0.1601], ["Ga", 0.6667, 0.6667, 0.1601], ["Ga", 0.8333, 1.0, 0.1601], ["Ga", 0.6667, 0.1667, 0.1601], ["Ga", 0.8333, 0.5, 0.1601], ["Ga", 0.0, 0.8333, 0.1601], ["Ga", 1.0, 0.3333, 0.1601], ["N", 0.0, 0.5, 0.1732], ["N", 0.1667, 0.8333, 0.1732], ["N", 0.0, 0.0, 0.1732], ["N", 0.1667, 0.3333, 0.1732], ["N", 0.3333, 0.6667, 0.1732], ["N", 0.3333, 0.1667, 0.1732], ["N", 0.5, 0.5, 0.1732], ["N", 0.6667, 0.8333, 0.1732], ["N", 0.5, 0.0, 0.1732], ["N", 0.6667, 0.3333, 0.1732], ["N", 0.8333, 0.6667, 0.1732], ["N", 0.8333, 0.1667, 0.1732], ["Ga", 0.0, 0.5, 0.2134], ["Ga", 0.1667, 0.8333, 0.2134], ["Ga", 0.0, 0.0, 0.2134], ["Ga", 0.1667, 0.3333, 0.2134], ["Ga", 0.3333, 0.6667, 0.2134], ["Ga", 0.3333, 0.1667, 0.2134], ["Ga", 0.5, 0.5, 0.2134], ["Ga", 0.6667, 0.8333, 0.2134], ["Ga", 0.5, 0.0, 0.2134], ["Ga", 0.6667, 0.3333, 0.2134], ["Ga", 0.8333, 0.6667, 0.2134], ["Ga", 0.8333, 0.1667, 0.2134], ["N", 0.1667, 0.6667, 0.2266], ["N", 0.3333, 1.0, 0.2266], ["N", 0.1667, 0.1667, 0.2266], ["N", 0.3333, 0.5, 0.2266], ["N", 0.5, 0.8333, 0.2266], ["N", 0.5, 0.3333, 0.2266], ["N", 0.6667, 0.6667, 0.2266], ["N", 0.8333, 1.0, 0.2266], ["N", 0.6667, 0.1667, 0.2266], ["N", 0.8333, 0.5, 0.2266], ["N", 0.0, 0.8333, 0.2266], ["N", 1.0, 0.3333, 0.2266], ["H", 0.3333, 1.0, 0.2475], ["H", 0.1667, 0.1667, 0.2475], ["H", 0.3333, 0.5, 0.2475], ["H", 0.5, 0.8333, 0.2475], ["H", 0.6667, 0.6667, 0.2475], ["H", 0.6667, 0.1667, 0.2475], ["H", 0.8333, 0.5, 0.2475], ["H", 0.0, 0.8333, 0.2475], ["H", 1.0, 0.3333, 0.2475], ["Si", 0.318, 0.6145, 0.7322], ["O", 0.5897, 0.4946, 0.7418], ["Si", 0.1025, 0.5882, 0.8929], ["O", 0.3931, 0.1014, 0.828], ["O", 0.6918, 0.571, 0.6544], ["O", 0.9872, 0.0922, 0.6497], ["Si", 0.1512, 0.428, 0.6884], ["Si", 0.0206, 0.469, 0.8358], ["O", 0.4723, 0.654, 0.7421], ["O", 0.3641, 0.1311, 0.9635], ["O", 0.8757, 0.1854, 0.9621], ["O", 0.1198, 0.2683, 0.6906], ["O", 0.8294, 0.0136, 0.7544], ["O", 0.6367, 0.1439, 0.8415], ["O", 0.8562, 0.3686, 0.8451], ["P", 0.1249, 0.9319, 0.7758], ["O", 0.3209, 0.7665, 0.7296], ["O", 0.2388, 0.0732, 0.7791], ["Si", 0.1541, 0.4746, 0.6248], ["O", 0.677, 0.1344, 0.7473], ["O", 0.8595, 0.1442, 0.8423], ["Si", 0.6101, 0.6455, 0.7333], ["O", 0.5236, 0.2549, 0.7526], ["O", 0.864, 0.9054, 0.6092], ["O", 0.1953, 0.8019, 0.8405], ["O", 0.4935, 0.4774, 0.8816], ["O", 0.0886, 0.008, 0.6897], ["P", 0.1806, 0.911, 0.63], ["O", 0.8168, 0.8378, 0.6626], ["Si", 0.3215, 0.9812, 0.9515], ["O", 0.0167, 0.2012, 0.9184], ["P", 0.018, 0.4382, 0.7389], ["O", 0.9864, 0.9168, 0.7622], ["O", 0.1553, 0.3404, 0.6129], ["O", 0.8666, 0.6255, 0.6177], ["Si", 0.5664, 0.1673, 0.7325], ["O", 0.1105, 0.5231, 0.8638], ["O", 0.3312, 0.3185, 0.7428], ["Si", 0.6485, 0.2739, 0.6712], ["O", 0.7751, 0.2045, 0.887], ["O", 0.6872, 0.366, 0.9631], ["O", 0.7453, 0.5583, 0.7911], ["P", 0.7826, 0.216, 0.8575], ["O", 0.0506, 0.3554, 0.8196], ["O", 0.4481, 0.941, 0.8749], ["O", 0.0819, 0.8229, 0.6535], ["O", 0.0724, 0.8147, 0.7968], ["O", 0.8095, 0.1966, 0.6119], ["O", 0.1324, 0.9933, 0.6137], ["O", 0.5323, 0.0206, 0.6131], ["O", 0.0413, 0.5078, 0.6122], ["P", 0.7541, 0.5045, 0.6343], ["O", 0.7163, 0.5074, 0.9185], ["O", 0.5723, 0.762, 0.6107], ["O", 0.3452, 0.9789, 0.9187], ["O", 0.7763, 0.8527, 0.7965], ["Si", 0.7605, 0.6945, 0.6783], ["O", 0.0398, 0.5854, 0.8141], ["P", 0.1678, 0.7485, 0.8125], ["O", 0.6569, 0.1482, 0.6586], ["Si", 0.1571, 0.5086, 0.9496], ["Si", 0.687, 0.5043, 0.9519], ["O", 0.5753, 0.4936, 0.8322], ["O", 0.0294, 0.4362, 0.7064], ["O", 0.2102, 0.7542, 0.8959], ["O", 0.0344, 0.0845, 0.9632], ["O", 0.9579, 0.2796, 0.7461], ["Si", 0.061, 0.8507, 0.6858], ["O", 0.2142, 0.82, 0.6124], ["O", 0.1782, 0.8547, 0.9629], ["O", 0.1955, 0.849, 0.7003], ["O", 0.3163, 0.6463, 0.9617], ["O", 0.7143, 0.9737, 0.6421], ["O", 0.1505, 0.5184, 0.917], ["O", 0.4794, 0.3938, 0.7869], ["O", 0.908, 0.721, 0.6931], ["O", 0.4423, 0.9338, 0.964], ["O", 0.4147, 0.0192, 0.7258], ["O", 0.5405, 0.4965, 0.9611], ["O", 0.2676, 0.7599, 0.7911], ["P", 0.364, 0.876, 0.8989], ["O", 0.4744, 0.5058, 0.6134], ["P", 0.4661, 0.3593, 0.755], ["O", 0.8318, 0.1879, 0.7934], ["O", 0.2616, 0.2138, 0.6569], ["P", 0.5857, 0.4567, 0.8638], ["P", 0.2771, 0.8768, 0.7279], ["O", 0.9424, 0.555, 0.8975], ["Si", 0.677, 0.0856, 0.6297], ["O", 0.7482, 0.5424, 0.8693], ["P", 0.5339, 0.2004, 0.8359], ["P", 0.8315, 0.8856, 0.769], ["Si", 0.8207, 0.1528, 0.7609], ["P", 0.9481, 0.1958, 0.8146], ["O", 0.3882, 0.2183, 0.6134], ["O", 0.1759, 0.5106, 0.7493], ["O", 0.2955, 0.5427, 0.7025], ["O", 0.5551, 0.2991, 0.8616], ["Si", 0.1073, 0.1427, 0.6722], ["O", 0.7818, 0.4192, 0.6579], ["O", 0.0373, 0.521, 0.9646], ["O", 0.3155, 0.6134, 0.6146], ["O", 0.6309, 0.2544, 0.7041], ["O", 0.7495, 0.77, 0.7467], ["O", 0.1443, 0.4722, 0.6577], ["O", 0.8175, 0.648, 0.9636], ["P", 0.0017, 0.187, 0.9479], ["Si", 0.8456, 0.9522, 0.6394], ["O", 0.433, 0.8073, 0.9182], ["O", 0.596, 0.8125, 0.9627], ["P", 0.6212, 0.4525, 0.8047], ["O", 0.4665, 0.6348, 0.6562], ["O", 0.6427, 0.6586, 0.7008], ["Si", 0.458, 0.8003, 0.9504], ["O", 0.9362, 0.5, 0.7481], ["O", 0.891, 0.7563, 0.9005], ["O", 0.3166, 0.0232, 0.6474], ["O", 0.1471, 0.3574, 0.9609], ["O", 0.1718, 0.8639, 0.7491], ["P", 0.8322, 0.6068, 0.8982], ["O", 0.6241, 0.3152, 0.8124], ["P", 0.4683, 0.631, 0.6263], ["O", 0.6585, 0.3919, 0.6142], ["O", 0.0153, 0.1194, 0.8054], ["O", 0.5008, 0.2646, 0.6607], ["P", 0.3686, 0.1848, 0.6431]]}, "definitions": "The barrier for holes is the channel's valence edge less the insulator's, and that for electrons is the insulator's conduction edge less the channel's. By our own rule, the glass's valence edge passes over one filled level for every 20 anions, which in oxides usually puts it 0.2 to 0.7 eV under the highest, and with nitrogen can put it further. Its conduction edge passes over up to as many empty levels that are spread over fewer than ten atoms.", "run_times": ["r²SCAN and HSE06 on the channel's crystal (4 atoms): 11 s on 16 vCPUs (Intel Xeon).", "melt, quench and vibrations of the glass with PET-MAD, 6 runs (117 atoms): 1,514 to 3,008 s each on 4 vCPUs (AMD EPYC, Intel Xeon).", "r²SCAN relaxation of the glass in the DFT code, 6 runs (117 atoms): 183 to 1,057 s each on 16 vCPUs (AMD EPYC).", "levels of the glass in the DFT code, once with HSE06 and twice with dielectric-dependent PBE0, 6 runs (117 atoms): 254 to 480 s each on 16 vCPUs (AMD EPYC).", "melt and quench of the insulator on the channel with PET-MAD, 10 runs (294 atoms): 775 to 1,729 s each on 16 vCPUs (AMD EPYC, Intel Xeon).", "r²SCAN relaxation of the stack in the DFT code, 10 runs (384 atoms): 437 to 1,149 s each on 16 vCPUs (AMD EPYC, Intel Xeon)."]}